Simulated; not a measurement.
{"formula": "CoNi", "space_group": "Pnma", "property": "plasma frequency and Fermi velocity", "method": {"name": "r²SCAN", "program": "The DFT code and BoltzTraP2 26.3.1", "known_error": "In our tests on 28 metals, its plasma frequencies missed the measured ones by 13% in the median and were mostly too high, most of all in the magnets Fe and FeSn, at 1.7 and 2.6 times the measured."}, "notes": ["BoltzTraP2 interpolated the bands from 7344 irreducible k-points. The sums over the Fermi surface are at 300 K, without spin–orbit coupling. The plasma frequency is Drude's, unscreened. All electrons are taken to have one mean free path λ, which isn't calculated. Correlations that make electrons heavier are left out.", "These are the figures of the magnetic order that is given, and can change much with that order.", "The remaining notes are on the crystal's structure and ground state.", "r²SCAN puts the magnetic metals Cr, Fe and Co too low in energy beside many of their compounds, so one that has been made can seem unstable, most of all where that element is among its competing phases.", "r²SCAN can give a metal moments that are too large, or that the real one lacks, and can choose the wrong order."], "structure": {"cell": {"a": 4.211, "b": 4.005, "c": 5.031}, "sites": [["Co", "4c", 0.0719, 0.25, 0.1241], ["Ni", "4c", 0.0726, 0.25, 0.625]], "relaxed_in": "r²SCAN", "starting_structure": "a calculated one from the Alexandria database"}, "values": {"plasma_frequency_eV": 6.71, "rms_fermi_velocity_1e5_m_per_s": 5.31, "resistivity_times_mean_free_path_1e-16_ohm_m2": 7.37, "lowest_plasma_frequency_eV": 6.59, "highest_plasma_frequency_eV": 6.85, "resistivity_times_mean_free_path_along_best_axis_1e-16_ohm_m2": 6.95, "resistivity_times_mean_free_path_along_worst_axis_1e-16_ohm_m2": 7.72, "spin_polarisation_of_current_percent": 60}, "ground_state": {"method": "r²SCAN", "program": "dft", "energy_above_hull_meV_per_atom": 7, "magnetic_order": "ferromagnetic"}, "notes_on_the_results": {"notes": ["The plasma frequency is 6.85 eV along a, 6.70 along c and 6.59 along b, with a root mean square of 6.71.", "The resistivity times λ is 6.95 × 10⁻¹⁶ Ω m² along a, 7.48 along b and 7.72 along c, with a harmonic mean of 7.37.", "The mean plasma frequency is 6.00 eV for the majority spin and 3.02 eV for the minority spin, which add in squares. In these sums the two spins have 0.13 and 0.52 states per eV and atom, with root-mean-square velocities of 10.5 and 2.68 × 10⁵ m/s. With one relaxation time, the current's spin polarisation is 60%, in favour of the majority spin.", "The remaining notes are on the crystal's structure and ground state.", "The crystal lies 7 meV per atom above another structure of this formula, one from our own calculations in space group Pmma."]}, "run_times": {"this_property": ["r²SCAN single point with band energies, 32 runs (8 atoms, 1,008 k-points, spin-polarised): from 13 s (bands at 160 k-points) to 42 s (bands at 320 k-points) on 16 vCPUs (AMD EPYC), summing to 13 min.", "BoltzTraP2, band interpolation and Boltzmann transport, 4 runs (8 atoms, 17 bands): from 34 s (999 irreducible k-points) to 69 s (2,628 irreducible k-points) on 4 vCPUs (Intel Xeon), summing to 3.1 min.", "BoltzTraP2, band interpolation and Boltzmann transport (8 atoms, 17 bands, 7,344 irreducible k-points): 3.7 min on 32 vCPUs (AMD EPYC).", "Together these used 5.8 vCPU-hours."]}}